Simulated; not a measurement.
{"formula": "GaSe", "space_group": "P-6m2", "property": "point defect", "of": {"defect": "Cl on Se's site", "site": ["Se", "2g", 0, 0, 0.3523]}, "method": {"name": "HSE06 supercell at one k-point, with the atoms held where r²SCAN+rVV10 left them after a search in PBEsol, and corrected for its size", "program": "VASP 6.6.1, with our DFT code for the band gap and the permittivities, and pydefect 0.10.1 for the correction", "known_error": "Twenty donors' levels were 0.13 eV from measured ones on average, but the eight deeper than 0.1 eV were 0.3 off and the worst 1.2."}, "notes": ["Charges from +1 to −1 were calculated, in a supercell of 56 atoms whose images lie 9.9 Å apart. There, at one mean-value k-point, away from Γ, VASP relaxed ten defect structures with PBEsol, and then, with r²SCAN+rVV10, the best at each charge that the defect held. A relaxation stops, often at its first step in the second functional, once it is predicted to gain under 4 meV more in the first or 8 meV in the second, and that gain is counted. One that runs out of steps may have up to 50 meV left. The size correction (after Kumagai and Oba) uses a static permittivity taken as 6.1 to 10.4 by axis. In our DFT code's perturbation theory with r²SCAN a polar vibration is too near zero in frequency to fix the permittivity, and that vibration is taken as real and very soft. Of two sites it is on the one that is lowest at a charge of +1, by 0.01 eV in PBEsol. Its other charges were started only there, and on another site its levels may differ.", "Only the nearest neighbours are listed, so longer bonds may be left out.", "The remaining notes are on the crystal's structure and ground state.", "The gap in r²SCAN+rVV10 is typically 20 to 30% too narrow, by our tests."], "caution": "Some of these results are doubtful; see the notes after them.", "structure": {"cell": {"a": 3.755, "c": 16.06}, "sites": [["Ga", "2g", 0, 0, 0.0757], ["Ga", "2h", "1/3", "2/3", 0.4243], ["Se", "2g", 0, 0, 0.3523], ["Se", "2i", "2/3", "1/3", 0.1478]], "relaxed_in": "r²SCAN+rVV10", "starting_structure": "a measured one from the Crystallography Open Database"}, "values": {"host_band_gap_eV": 1.84, "stable_charges": [1, 0, -1], "transition_levels": [{"charges": "+1/0", "above_valence_band_eV": 1.24, "below_conduction_band_eV": 0.6}, {"charges": "0/-1", "above_valence_band_eV": 1.31, "below_conduction_band_eV": 0.53}]}, "ground_state": {"method": "r²SCAN+rVV10", "program": "our DFT code", "energy_above_hull_meV_per_atom": 0, "magnetic_order": "none"}, "notes_on_the_results": {"notes": ["VASP then ran HSE06 on three of the defect's structures and on the perfect cell, with the atoms held. Those are the states that were stable in r²SCAN or might become so, and the hybrid hasn't tested any other charge. The valence-band top is the perfect cell's highest level, moved by r²SCAN's step from its k-point to the true top, and the gap of 1.8 eV is HSE06's by our DFT code.", "As the Fermi level rises through the gap, the defect's charge goes from +1 to 0, then −1. (+1/0) lies 1.24 eV above the valence-band top and 0.60 eV below the conduction-band bottom. (0/−1) lies 1.31 eV above the valence-band top and 0.53 eV below the conduction-band bottom.", "Counting from the valence-band top, the study from r²SCAN+rVV10's energies, in the same gap, has (+1/0) at 1.12 eV; (0/−1) at 1.18 eV.", "At a charge of +1, it has 3 Ga at 2.52 Å, where Se had 3 Ga at 2.46 Å, and lies 0.3 Å off the site. At a charge of 0, with one unpaired electron and 34% of the atoms' spin on one Ga, it has 2 Ga at 2.40 Å, where Se had 3 Ga at 2.46 Å (of which 1 Ga is now 3.39 Å away), and one Ga atom has moved 0.9 Å away from the defect's site. At a charge of −1, it has 1 Ga at 2.27 Å, where Se had 3 Ga at 2.46 Å (of which 2 Ga are now 2.97 to 3.07 Å away), and lies 0.9 Å off the site.", "The charge 0 is stable by only 0.04 eV, which is within this method's error, so it may not be stable at all."]}, "run_times": {"this_property": ["Our DFT code, r²SCAN single point, 2 runs (8 atoms): 8 s (72 k-points) and 13 s (300 k-points) on 4 vCPUs (AMD EPYC).", "Our DFT code, r²SCAN single point with band energies, 3 runs (8 atoms): from 9 s (128 k-points, bands at 4 k-points) to 17 s (72 k-points, bands at 56 k-points) on 4 vCPUs (AMD EPYC), summing to 36 s.", "Our DFT code, HSE06 single point with band energies (8 atoms, 98 k-points, bands at 3 k-points): 63 s on 16 vCPUs (AMD EPYC).", "Our DFT code, r²SCAN DFPT Γ-point phonons, permittivity and Born charges with their ground state (8 atoms, 128 k-points, 432-point k-mesh for the density and further k-points of its own for the field's response): 59 s on 16 vCPUs (AMD EPYC).", "pydefect, finite-size charge corrections, 11 runs: 2 s each on 4 vCPUs, summing to 22 s.", "Its runs, timed or not, include those on the perfect crystal, and the semilocal search for the defect's structures."]}}